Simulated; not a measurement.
{"formula": "Rb3CdNp2O9", "space_group": "P-3m1", "property": "band gap", "method": {"name": "HSE06, without phonons or spin–orbit coupling", "program": "dft", "known_error": "We have no test on such magnets, and in our tests on four magnetic dioxides of actinides HSE06 missed the measured gap by 0.3 eV on average."}, "notes": ["Whether the gap is direct is judged in the zone of the magnetic cell, which is twice as large as the crystal's primitive cell and folds its bands.", "Spin–orbit coupling, which is left out, splits a partly filled f shell, and may change this gap markedly.", "The remaining notes are on the crystal's structure and ground state.", "A partly filled 5f shell has several states in r²SCAN, and a calculation can end in one that is up to 0.1 eV per atom above the lowest, with another gap and another ranking of the magnetic orders.", "The ground state's moments on neptunium are the spins alone, without the orbital moments that spin–orbit coupling brings. The real moments on neptunium, and their order, may be quite different, or they may vanish.", "r²SCAN puts the filled 5f levels of neptunium too high and the empty ones too low, so the real gap may be much wider than r²SCAN's, as it was by 1.5 to 2 eV in our tests of three dioxides.", "r²SCAN can choose the wrong magnetic order, or give one to a crystal that really has none."], "caution": "The crystal's structure or ground state is in some doubt; see the notes after the results.", "values": {"band_gap_eV": 2.6, "gap_type": "direct", "least_direct_gap_eV": 2.6, "band_gap_with_spin_orbit_eV": null}, "structure": {"cell": {"a": 6.062, "c": 7.452}, "sites": [["Rb", "1a", 0, 0, 0], ["Rb", "2d", "1/3", "2/3", 0.344], ["Cd", "1b", 0, 0, 0.5], ["Np", "2d", "1/3", "2/3", 0.8338], ["O", "3e", 0.5, 0, 0], ["O", "6i", 0.1788, 0.8212, 0.684]], "relaxed_in": "r²SCAN", "starting_structure": "a calculated one from the Alexandria database"}, "ground_state": {"method": "r²SCAN", "program": "dft", "energy_above_hull_meV_per_atom": 39, "band_gap_eV": 0.66, "band_gap_with_spin_orbit_eV": 0.48, "magnetic_order": "antiferromagnetic"}, "notes_on_the_results": {"notes": ["HSE06 with spin–orbit coupling isn't set up here for magnets. The change that the coupling makes in r²SCAN would leave a gap of 2.42 eV, but what it does to this partly filled shell there needn't hold in HSE06.", "The remaining notes are on the crystal's structure and ground state.", "A distortion to a lower symmetry shifts atoms by up to 0.05 Å, which is averaged out in the structure that is given.", "The ground state's band edges weren't searched for again with spin–orbit coupling, so its gap with that may be too wide."]}, "run_times": {"this_property": ["HSE06 single point with band energies (30 atoms, 24 k-points, bands at 4 k-points, spin-polarised): 14 min on 16 vCPUs (AMD EPYC).", "HSE06 single point with band energies (30 atoms, 24 k-points, bands at 4 k-points, spin-polarised): 8.7 min on 32 vCPUs (Intel Xeon).", "PBEsol+U single point, 2 runs (30 atoms, 9 k-points, spin-polarised): 38 to 50 s each on 4 vCPUs (Intel Xeon).", "PBEsol+U search for the lowest filling of the orbitals (30 atoms, 9 k-points, spin-polarised, light settings): 2.9 min on 4 vCPUs (Intel Xeon).", "Together these used 8.7 vCPU-hours."]}}